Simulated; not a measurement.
{"material": "amorphous Ta₆₄Si₂₃Hf₁₃ oxide", "nominal_atomic_percent": {"Hf": 3.92, "O": 69.88, "Si": 6.93, "Ta": 19.28}, "how_its_cells_were_made": "The learned potential PET-MAD-S 1.6 cooled 6 melts of about 102 atoms (starting temperature 4300 to 4400 K) at 94 to 97 K/ps, with its pressure corrected to DFT's, to 45% of their starting temperature, and then to 300 K in a few ps. VASP, in r²SCAN+rVV10 without spin, then relaxed each glass's atoms and volume at 0 K. Springs kept the hot anions from pairing. So fast a quench leaves more disorder than a real glass has, and the composition may really crystallise or unmix.", "cell": "Number 6 of 6. One cell's values scatter about the glass's.", "atoms_in_the_cell": {"Hf": 4, "O": 72, "Si": 7, "Ta": 20}, "structure": {"method": "A learned potential's quench, last relaxed in r²SCAN+rVV10 by our DFT code.", "cubic_cell_side_angstrom": 11.475, "positions_angstrom": {"Hf": [[9.39, 5.87, 7.19], [9.5, 8.42, 4.83], [2.98, 1.95, 0.59], [11.12, 0.13, 5.87]], "O": [[8.73, 3.96, 3.69], [5.12, 1.45, 8.93], [5.7, 7.56, 4.72], [1.29, 6.65, 8.29], [1.29, 4.04, 8.28], [6.16, 3.92, 2.57], [0.36, 1.61, 9.99], [6.95, 2.63, 6.23], [1.58, 3.2, 0.22], [1.61, 5.76, 5.84], [10.23, 7.23, 0.31], [2.32, 9.82, 1.36], [4.36, 7.77, 2.35], [6.84, 0.68, 11.07], [9.8, 7.65, 3.02], [8.25, 9.84, 4.2], [9.1, 9.4, 1.03], [10.63, 9.7, 5.71], [7.95, 5.75, 10.68], [3.49, 2.03, 2.48], [2.8, 5.27, 10.15], [3.46, 4.55, 1.48], [6.77, 10.6, 1.67], [8.16, 2.05, 9.16], [2.5, 1.36, 8.43], [7.33, 1.56, 4.06], [7.59, 6.14, 8.01], [0.43, 5.41, 10.45], [10.63, 2.47, 2.19], [9.96, 5.86, 9.05], [2.51, 0.36, 10.98], [1.67, 6.76, 3.41], [0.17, 0.13, 1.53], [8.94, 0.4, 2.07], [0.54, 2.11, 6.14], [6.67, 8.6, 7.22], [5.59, 5.54, 11.27], [5.07, 2.89, 4.58], [6.25, 3.94, 9.16], [5.71, 11.15, 4.26], [0.17, 5.05, 1.42], [4.45, 5.56, 3.74], [10.88, 7.01, 6.36], [7.89, 9.88, 10.06], [2.79, 9.18, 3.93], [8.99, 5.14, 1.38], [2.12, 7.0, 0.81], [9.17, 4.03, 6.59], [2.59, 10.39, 8.53], [9.95, 3.62, 11.04], [2.23, 4.11, 3.94], [1.61, 11.19, 5.6], [4.6, 2.59, 11.25], [8.37, 7.14, 5.85], [5.19, 6.23, 7.72], [5.04, 10.36, 9.19], [6.59, 6.44, 2.34], [11.25, 4.98, 4.06], [7.16, 3.31, 0.22], [1.7, 8.34, 6.47], [0.49, 10.1, 10.83], [0.11, 8.95, 1.77], [0.17, 0.2, 7.98], [10.71, 0.52, 3.98], [9.55, 0.49, 11.04], [4.02, 1.23, 6.3], [9.26, 0.94, 6.46], [5.99, 7.75, 9.83], [6.27, 0.16, 7.05], [6.72, 5.15, 5.38], [4.2, 10.13, 6.56], [10.37, 2.62, 8.28]], "Si": [[10.11, 8.26, 1.56], [1.49, 5.35, 9.2], [0.99, 6.94, 6.74], [5.33, 6.83, 3.28], [1.34, 5.43, 4.27], [10.49, 0.85, 2.45], [0.8, 10.2, 0.96]], "Ta": [[6.23, 5.79, 9.4], [2.65, 9.72, 5.67], [9.99, 2.05, 10.11], [5.73, 1.08, 5.58], [4.11, 0.17, 7.95], [3.95, 3.74, 3.23], [0.85, 2.23, 7.9], [1.35, 11.27, 9.58], [1.97, 5.09, 0.44], [2.53, 8.12, 2.28], [6.96, 5.03, 0.97], [8.11, 10.87, 0.23], [7.37, 11.21, 3.32], [8.55, 2.38, 7.28], [6.39, 6.84, 6.36], [6.46, 9.27, 8.96], [7.0, 3.62, 4.31], [6.16, 2.29, 10.3], [9.93, 5.59, 10.92], [10.31, 4.29, 2.55]]}}, "density": {"method": "The volume that VASP's r²SCAN+rVV10 gave after the learned potential's quench.", "known_error": "It was 4% from the measured density (root mean square) in 45 oxide glasses and dense films.", "g_per_cm3": 6.24}, "thermal_conductivity": {"method": "Calculated by the harmonic theory of Allen and Feldman, in r²SCAN+rVV10 without spin, by our plane-wave PAW DFT code. That relaxed the cell's atoms again at its volume, to 0.003 eV/Å, and found its force constants by perturbation theory, at 500 eV and Γ. They were interpolated to 4×4×4 wavevectors, with the long-ranged forces of the Born charges. A mode's diffusivity sums its couplings to the others by the heat flux, and we gave that sum's delta function a Gaussian's standard deviation of 1.1 meV, which is four spacings of the lower half of the modes. The modes have Bose–Einstein statistics, and the structure is frozen at every temperature. Anharmonicity, the long free paths of sound waves, any electrons' heat and a film's interfaces are left out.", "known_error": "It usually reads low, and it failed its check on films. For about 55 bulk oxide glasses at room temperature, it gave a median 0.8 of the measured value, and 0.65 to 1.1 for eight in ten. About a quarter of those were measured as diffusivities, which we multiplied by our own heat capacities. For 19 oxide and nitride films the median was 0.8 too, but that range was 0.5 to 1.6, and it predicted the changes between one laboratory's films no better than assuming none. In–Zn and In–Ga–Zn oxides read 0.45 to 0.75, and no oxide of Hf or Zr could be checked. Other temperatures are nearly unchecked, and the cold values can be much lower still, as Si₃N₄'s was at 100 K.", "at_300_k_w_per_m_k": 0.565, "along_x_y_and_z_at_300_k_w_per_m_k": [0.486, 0.575, 0.635], "by_temperature_w_per_m_k": {"100 K": 0.304, "150 K": 0.4, "200 K": 0.47, "250 K": 0.524, "300 K": 0.565, "400 K": 0.623, "500 K": 0.659, "600 K": 0.682}}, "dielectric_response": {"method": "Perturbation theory in r²SCAN+rVV10 by our DFT code, on a shifted 2×2×2 mesh, with the ions' part from the harmonic modes at Γ. One soft mode can dominate that part in a cell.", "known_error": "These weren't themselves checked against measurements. In 356 oxide cells both constants were a median 2% above those of a method in VASP, whose static constant erred by about 25% against measured oxides. That one was 1.6 to 1.8 times too high for five of nine films with much La or Zr, and only 0.4 to 0.6 of the four highest measured constants, those of Nb₂O₅, SrTa₂O₆, LaLuO₃ and a bismuth borate.", "electronic_dielectric_constant": 3.58, "static_dielectric_constant": 13.8, "mean_born_charges_e": {"Hf": 4.89, "O": -2.26, "Si": 3.84, "Ta": 5.81}}, "run_times": ["r²SCAN+rVV10 relaxation, perturbation theory with a field and Allen–Feldman sums in our DFT code (103 atoms): 739 s on 16 vCPUs (AMD EPYC)."]}